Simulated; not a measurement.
{"formula": "AgScSeS", "space_group": "R3m", "property": "band gap under pressure", "method": {"name": "r²SCAN, from cells of slightly less and more volume with the shape and atoms relaxed, at 0 K", "program": "dft", "known_error": "In our tests of r²SCAN on nine mostly stiff crystals without moments, the gap's dE/d ln V was on average 1.0 eV from the measured one and its dE/dP 7 meV per GPa, though a soft crystal's error per GPa can be many times that."}, "notes": ["The remaining notes are on the crystal's structure and ground state.", "r²SCAN puts Cu's and Ag's filled d levels too high, so such a compound's gap is typically 0.6 to 1.1 eV too narrow, and can close."], "caution": "Some of these results are doubtful; see the notes after them.", "values": {"gap_slope_with_pressure_meV_per_GPa": -40.7, "gap_slope_with_log_volume_eV": 2.77, "least_direct_gap_slope_with_log_volume_eV": 0.52, "hydrostatic_bulk_modulus_GPa": 68.1}, "structure": {"cell": {"a": 3.856, "c": 20.85}, "sites": [["Ag", "3a", 0, 0, 0], ["Sc", "3a", 0, 0, 0.1557], ["Se", "3a", 0, 0, 0.4111], ["S", "3a", 0, 0, 0.8835]], "relaxed_in": "r²SCAN", "starting_structure": "a calculated one, made by putting other elements into a structure from the Materials Project or the Crystallography Open Database and relaxing it with the learned potential PET-OMat"}, "ground_state": {"method": "r²SCAN", "program": "dft", "energy_above_hull_meV_per_atom": 16, "band_gap_eV": 1.34, "magnetic_order": "none"}, "notes_on_the_results": {"notes": ["With 2% less and more volume (steps of 0.02 in ln V), and the shape and atoms relaxed, the pressure changes by +1.42 and −1.30 GPa, which is a bulk modulus of 68.1 GPa. Each 1% of volume changes a by 0.40% and c by 0.19%.", "The r²SCAN gap changes by −57 meV when squeezed and by +54 meV when stretched, so dE/d ln V is 2.77 eV and dE/dP is −40.7 meV per GPa.", "The least direct gap changes by −12 meV when squeezed and by +8 meV when stretched, so its dE/d ln V is 0.52 eV and its dE/dP is −7.6 meV per GPa.", "A slope of under 1 eV in the volume is within the method's error, so even its sign is unsure."]}, "run_times": {"this_property": ["r²SCAN relaxation in a fixed cell, 5 runs (4 atoms, 500 k-points): from 14 s (2 steps) to 20 s (4 steps) on 4 vCPUs (AMD EPYC), summing to 83 s.", "r²SCAN single point with band energies, 3 runs (4 atoms, 108 k-points): from 6 s (bands at 35 k-points) to 7 s (bands at 46 k-points) on 4 vCPUs (AMD EPYC), summing to 19 s.", "Together these used 6.8 vCPU-minutes."]}}